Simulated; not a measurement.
{"formula": "Sr3W2O9", "space_group": "R-3c", "property": "shifts of the vibrations at Γ with pressure", "method": {"name": "harmonic modes at Γ, from force constants by perturbation theory in r²SCAN, in cells with 2% less and more volume, with the shape and atoms relaxed", "program": "The DFT code, with our own scripts for the modes and their slopes", "known_error": "In our tests on 14 insulators without moments, half of 62 measured slopes, all under 10 cm⁻¹ per GPa, were met within 0.4, and nine in ten within 1.1."}, "notes": ["A Grüneisen parameter is −d ln ν/d ln V, and a slope is that times the frequency over the bulk modulus, both at zero pressure and 0 K.", "A line whose frequency is imaginary or zero is given no shift.", "In our tests, two codes' Grüneisen parameters differed by up to 0.15 for lines above 170 cm⁻¹, and mostly by up to 0.4 for those from 90 to 150, and none under 90 was compared. For a line near 90 cm⁻¹ that pressure softens fast, they were −5.9 and −4.4.", "Polar modes are taken at their transverse frequencies.", "A negative frequency is an imaginary one.", "The values leave out spin–orbit coupling.", "The remaining notes are on the crystal's structure and ground state.", "In a wide-gap oxide of Ti, V, Nb, Ta, Mo or W, the gap in r²SCAN is typically 0 to 15% below the measured edge of absorption, by our tests."], "caution": "Some of these results are doubtful; see the notes after them.", "values": {"highest_mode_slope_cm-1_per_GPa": null, "highest_mode_gruneisen_parameter": null, "least_gruneisen_parameter_of_modes_from_50_cm-1": null, "modes": [{"frequency_cm-1": -106, "symmetry": "A2g", "allowed_in": "neither Raman nor infrared", "gruneisen_parameter": null, "slope_cm-1_per_GPa": null, "kinetic_energy_and_motion": "O 100%; turns W₂O₉ groups"}, {"frequency_cm-1": 53, "symmetry": "A2u", "allowed_in": "infrared", "gruneisen_parameter": null, "slope_cm-1_per_GPa": null, "kinetic_energy_and_motion": "Sr 68%, W 26%"}, {"frequency_cm-1": 58, "symmetry": "Eg", "allowed_in": "Raman", "gruneisen_parameter": null, "slope_cm-1_per_GPa": null, "kinetic_energy_and_motion": "Sr 73%, W 25%"}, {"frequency_cm-1": 59, "symmetry": "Eg", "allowed_in": "Raman", "gruneisen_parameter": null, "slope_cm-1_per_GPa": null, "kinetic_energy_and_motion": "Sr 61%, W 34%"}, {"frequency_cm-1": 70, "symmetry": "A2g", "allowed_in": "neither Raman nor infrared", "gruneisen_parameter": null, "slope_cm-1_per_GPa": null, "kinetic_energy_and_motion": "Sr 49%, W 43%"}, {"frequency_cm-1": 72, "symmetry": "Eu", "allowed_in": "infrared", "gruneisen_parameter": null, "slope_cm-1_per_GPa": null, "kinetic_energy_and_motion": "Sr 47%, W 47%"}, {"frequency_cm-1": 75, "symmetry": "Eu", "allowed_in": "infrared", "gruneisen_parameter": null, "slope_cm-1_per_GPa": null, "kinetic_energy_and_motion": "Sr 97%"}, {"frequency_cm-1": 99, "symmetry": "A1g", "allowed_in": "Raman", "gruneisen_parameter": null, "slope_cm-1_per_GPa": null, "kinetic_energy_and_motion": "Sr 94%"}, {"frequency_cm-1": 101, "symmetry": "Eg", "allowed_in": "Raman", "gruneisen_parameter": null, "slope_cm-1_per_GPa": null, "kinetic_energy_and_motion": "W 68%, O 25%; shifts W₂O₉ groups"}, {"frequency_cm-1": 104, "symmetry": "A2u", "allowed_in": "infrared", "gruneisen_parameter": null, "slope_cm-1_per_GPa": null, "kinetic_energy_and_motion": "Sr 96%"}, {"frequency_cm-1": 105, "symmetry": "A2g", "allowed_in": "neither Raman nor infrared", "gruneisen_parameter": null, "slope_cm-1_per_GPa": null, "kinetic_energy_and_motion": "Sr 51%, W 40%"}, {"frequency_cm-1": 111, "symmetry": "Eu", "allowed_in": "infrared", "gruneisen_parameter": null, "slope_cm-1_per_GPa": null, "kinetic_energy_and_motion": "Sr 62%, O 20%, W 17%"}, {"frequency_cm-1": 123, "symmetry": "Eg", "allowed_in": "Raman", "gruneisen_parameter": null, "slope_cm-1_per_GPa": null, "kinetic_energy_and_motion": "Sr 98%"}, {"frequency_cm-1": 125, "symmetry": "Eu", "allowed_in": "infrared", "gruneisen_parameter": null, "slope_cm-1_per_GPa": null, "kinetic_energy_and_motion": "O 54%, W 28%, Sr 18%; turns W₂O₉ groups"}, {"frequency_cm-1": 128, "symmetry": "A2g", "allowed_in": "neither Raman nor infrared", "gruneisen_parameter": null, "slope_cm-1_per_GPa": null, "kinetic_energy_and_motion": "Sr 96%"}, {"frequency_cm-1": 137, "symmetry": "A1u", "allowed_in": "neither Raman nor infrared", "gruneisen_parameter": null, "slope_cm-1_per_GPa": null, "kinetic_energy_and_motion": "Sr 90%"}, {"frequency_cm-1": 142, "symmetry": "Eg", "allowed_in": "Raman", "gruneisen_parameter": null, "slope_cm-1_per_GPa": null, "kinetic_energy_and_motion": "Sr 51%, W 30%, O 19%"}, {"frequency_cm-1": 144, "symmetry": "A2u", "allowed_in": "infrared", "gruneisen_parameter": null, "slope_cm-1_per_GPa": null, "kinetic_energy_and_motion": "O 99%; turns W₂O₉ groups"}, {"frequency_cm-1": 152, "symmetry": "Eu", "allowed_in": "infrared", "gruneisen_parameter": null, "slope_cm-1_per_GPa": null, "kinetic_energy_and_motion": "O 46%, Sr 39%, W 15%"}, {"frequency_cm-1": 182, "symmetry": "A1g", "allowed_in": "Raman", "gruneisen_parameter": null, "slope_cm-1_per_GPa": null, "kinetic_energy_and_motion": "O 97%; bends W₂O₉ groups"}, {"frequency_cm-1": 183, "symmetry": "Eg", "allowed_in": "Raman", "gruneisen_parameter": null, "slope_cm-1_per_GPa": null, "kinetic_energy_and_motion": "O 88%"}, {"frequency_cm-1": 210, "symmetry": "A1u", "allowed_in": "neither Raman nor infrared", "gruneisen_parameter": null, "slope_cm-1_per_GPa": null, "kinetic_energy_and_motion": "W 79%, O 20%; bends W₂O₉ groups"}, {"frequency_cm-1": 214, "symmetry": "A2u", "allowed_in": "infrared", "gruneisen_parameter": null, "slope_cm-1_per_GPa": null, "kinetic_energy_and_motion": "O 100%; bends W₂O₉ groups"}, {"frequency_cm-1": 214, "symmetry": "Eg", "allowed_in": "Raman", "gruneisen_parameter": null, "slope_cm-1_per_GPa": null, "kinetic_energy_and_motion": "O 97%; bends W₂O₉ groups"}, {"frequency_cm-1": 229, "symmetry": "A1g", "allowed_in": "Raman", "gruneisen_parameter": null, "slope_cm-1_per_GPa": null, "kinetic_energy_and_motion": "W 85%; bends W₂O₉ groups"}, {"frequency_cm-1": 238, "symmetry": "A1u", "allowed_in": "neither Raman nor infrared", "gruneisen_parameter": null, "slope_cm-1_per_GPa": null, "kinetic_energy_and_motion": "O 92%; bends W₂O₉ groups"}, {"frequency_cm-1": 248, "symmetry": "Eu", "allowed_in": "infrared", "gruneisen_parameter": null, "slope_cm-1_per_GPa": null, "kinetic_energy_and_motion": "O 98%; bends W₂O₉ groups"}, {"frequency_cm-1": 257, "symmetry": "A2g", "allowed_in": "neither Raman nor infrared", "gruneisen_parameter": null, "slope_cm-1_per_GPa": null, "kinetic_energy_and_motion": "O 99%; bends W₂O₉ groups"}, {"frequency_cm-1": 294, "symmetry": "A2u", "allowed_in": "infrared", "gruneisen_parameter": null, "slope_cm-1_per_GPa": null, "kinetic_energy_and_motion": "O 83%, W 17%; bends W₂O₉ groups"}, {"frequency_cm-1": 297, "symmetry": "Eg", "allowed_in": "Raman", "gruneisen_parameter": null, "slope_cm-1_per_GPa": null, "kinetic_energy_and_motion": "O 96%; bends W₂O₉ groups"}, {"frequency_cm-1": 323, "symmetry": "Eg", "allowed_in": "Raman", "gruneisen_parameter": null, "slope_cm-1_per_GPa": null, "kinetic_energy_and_motion": "O 95%; bends W₂O₉ groups"}, {"frequency_cm-1": 325, "symmetry": "A1u", "allowed_in": "neither Raman nor infrared", "gruneisen_parameter": null, "slope_cm-1_per_GPa": null, "kinetic_energy_and_motion": "O 84%; bends W₂O₉ groups"}, {"frequency_cm-1": 330, "symmetry": "Eu", "allowed_in": "infrared", "gruneisen_parameter": null, "slope_cm-1_per_GPa": null, "kinetic_energy_and_motion": "O 88%; bends W₂O₉ groups"}, {"frequency_cm-1": 340, "symmetry": "Eu", "allowed_in": "infrared", "gruneisen_parameter": null, "slope_cm-1_per_GPa": null, "kinetic_energy_and_motion": "O 94%; bends W₂O₉ groups"}, {"frequency_cm-1": 384, "symmetry": "A1g", "allowed_in": "Raman", "gruneisen_parameter": null, "slope_cm-1_per_GPa": null, "kinetic_energy_and_motion": "O 94%; bends W₂O₉ groups"}, {"frequency_cm-1": 393, "symmetry": "A2g", "allowed_in": "neither Raman nor infrared", "gruneisen_parameter": null, "slope_cm-1_per_GPa": null, "kinetic_energy_and_motion": "O 93%; bends W₂O₉ groups"}, {"frequency_cm-1": 403, "symmetry": "Eu", "allowed_in": "infrared", "gruneisen_parameter": null, "slope_cm-1_per_GPa": null, "kinetic_energy_and_motion": "O 91%; bends W₂O₉ groups"}, {"frequency_cm-1": 426, "symmetry": "Eg", "allowed_in": "Raman", "gruneisen_parameter": null, "slope_cm-1_per_GPa": null, "kinetic_energy_and_motion": "O 91%; bends W₂O₉ groups"}, {"frequency_cm-1": 500, "symmetry": "Eu", "allowed_in": "infrared", "gruneisen_parameter": null, "slope_cm-1_per_GPa": null, "kinetic_energy_and_motion": "O 100%; stretches W–O"}, {"frequency_cm-1": 505, "symmetry": "Eg", "allowed_in": "Raman", "gruneisen_parameter": null, "slope_cm-1_per_GPa": null, "kinetic_energy_and_motion": "O 99%; stretches W–O"}, {"frequency_cm-1": 508, "symmetry": "Eu", "allowed_in": "infrared", "gruneisen_parameter": null, "slope_cm-1_per_GPa": null, "kinetic_energy_and_motion": "O 99%; stretches W–O antisymmetrically"}, {"frequency_cm-1": 517, "symmetry": "Eg", "allowed_in": "Raman", "gruneisen_parameter": null, "slope_cm-1_per_GPa": null, "kinetic_energy_and_motion": "O 99%; stretches W–O antisymmetrically"}, {"frequency_cm-1": 522, "symmetry": "A2u", "allowed_in": "infrared", "gruneisen_parameter": null, "slope_cm-1_per_GPa": null, "kinetic_energy_and_motion": "O 92%; stretches W–O"}, {"frequency_cm-1": 547, "symmetry": "A2g", "allowed_in": "neither Raman nor infrared", "gruneisen_parameter": null, "slope_cm-1_per_GPa": null, "kinetic_energy_and_motion": "O 88%; stretches W–O"}, {"frequency_cm-1": 588, "symmetry": "A1g", "allowed_in": "Raman", "gruneisen_parameter": null, "slope_cm-1_per_GPa": null, "kinetic_energy_and_motion": "O 96%; stretches W–O symmetrically"}, {"frequency_cm-1": 606, "symmetry": "A1u", "allowed_in": "neither Raman nor infrared", "gruneisen_parameter": null, "slope_cm-1_per_GPa": null, "kinetic_energy_and_motion": "O 97%; stretches W–O symmetrically"}, {"frequency_cm-1": 748, "symmetry": "Eg", "allowed_in": "Raman", "gruneisen_parameter": null, "slope_cm-1_per_GPa": null, "kinetic_energy_and_motion": "O 90%; stretches W–O antisymmetrically"}, {"frequency_cm-1": 764, "symmetry": "Eu", "allowed_in": "infrared", "gruneisen_parameter": null, "slope_cm-1_per_GPa": null, "kinetic_energy_and_motion": "O 90%; stretches W–O antisymmetrically"}, {"frequency_cm-1": 799, "symmetry": "Eg", "allowed_in": "Raman", "gruneisen_parameter": null, "slope_cm-1_per_GPa": null, "kinetic_energy_and_motion": "O 91%; stretches W–O antisymmetrically"}, {"frequency_cm-1": 812, "symmetry": "Eu", "allowed_in": "infrared", "gruneisen_parameter": null, "slope_cm-1_per_GPa": null, "kinetic_energy_and_motion": "O 92%; stretches W–O antisymmetrically"}, {"frequency_cm-1": 841, "symmetry": "A2u", "allowed_in": "infrared", "gruneisen_parameter": null, "slope_cm-1_per_GPa": null, "kinetic_energy_and_motion": "O 99%; stretches W–O symmetrically"}, {"frequency_cm-1": 846, "symmetry": "A2g", "allowed_in": "neither Raman nor infrared", "gruneisen_parameter": null, "slope_cm-1_per_GPa": null, "kinetic_energy_and_motion": "O 99%; stretches W–O symmetrically"}, {"frequency_cm-1": 875, "symmetry": "A1g", "allowed_in": "Raman", "gruneisen_parameter": null, "slope_cm-1_per_GPa": null, "kinetic_energy_and_motion": "O 98%; stretches W–O symmetrically"}, {"frequency_cm-1": 881, "symmetry": "A1u", "allowed_in": "neither Raman nor infrared", "gruneisen_parameter": null, "slope_cm-1_per_GPa": null, "kinetic_energy_and_motion": "O 98%; stretches W–O symmetrically"}], "bulk_modulus_GPa": 83, "percent_change_of_axes_for_1_percent_of_volume": {"a": 0.29, "c": 0.42}}, "structure": {"cell": {"a": 9.769, "c": 13.559}, "sites": [["Sr", "18e", 0.3253, 0, 0.25], ["W", "12c", 0, 0, 0.1424], ["O", "18e", 0.8493, 0, 0.25], ["O", "36f", 0.005, 0.1706, 0.4132]], "relaxed_in": "r²SCAN", "starting_structure": "a calculated one from the Materials Project"}, "ground_state": {"method": "r²SCAN", "program": "dft", "energy_above_hull_meV_per_atom": 70, "magnetic_order": "none"}, "notes_on_the_results": {"notes": ["An imaginary frequency means that in r²SCAN the crystal would distort along that vibration. Moving the atoms along the vibration at 106i cm⁻¹ would lower the space group to R-3.", "No shift counts as a value, since the structure is unstable as calculated.", "Its harmonic spectrum, by frozen waves, has a mode of 106i cm⁻¹ at Γ, so the crystal may distort at 0 K, and all of this is for the undistorted structure."]}, "run_times": {"this_property": ["r²SCAN relaxation in a fixed cell, 5 runs (28 atoms, 108 k-points): from 7 s (1 step) to 19 s (5 steps) on 16 vCPUs (AMD EPYC), summing to 74 s.", "r²SCAN DFPT Γ-point phonons with their ground state, 3 runs (28 atoms, 32 k-points): 46 to 70 s each on 16 vCPUs (Intel Xeon), summing to 2.9 min.", "Together these used 66 vCPU-minutes."]}}